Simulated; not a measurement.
{"formula": "(O2)SnF5", "space_group": "C2", "property": "electric field gradients and quadrupole couplings", "method": {"name": "r²SCAN+rVV10", "program": "dft", "known_error": "In our tests on 74 crystals, none a known magnet or with a U, 83 quadrupole couplings lay typically 10% from the measured ones, but small ones can be far off, and in four salts with nearly degenerate d orbitals Fe's Mössbauer splittings were mostly 1.6 to 3 times too large."}, "notes": ["The gradients are for atoms at rest. Vzz is the tensor's principal value of largest size. A coupling is the size of eQVzz/h, for the isotope's tabulated quadrupole moment Q (Stone, IAEA, INDC(NDS)-0833, 2021). A site's number counts its element's sites in the structure's order.", "Spin–orbit coupling is left out, which can move the gradients at and beside Sn. In our tests it moved some heavy elements' by next to nothing, and Bi's in Bi₂Se₃ by over half.", "The gradients are those of the magnetic state, whose order, uneven filling of the orbitals or slight distortion can give a site a gradient or an asymmetry that the structure's symmetry forbids. Where it makes a site's atoms differ, the largest is given. An NQR line leaves out the hyperfine field of that order, which would split it.", "The remaining notes are on the crystal's structure and ground state.", "Where the moments lie on non-metals, the gap in r²SCAN+rVV10 can be far narrower than a hybrid functional's.", "r²SCAN+rVV10 can choose the wrong magnetic order, or give one to a crystal that really has none."], "caution": "The crystal's structure or ground state is in some doubt; see the notes after the results.", "values": {"sites": {"Sn": {"Vzz_1e21_V_per_m2": 18.9, "asymmetry": 0.65}, "O1": {"Vzz_1e21_V_per_m2": -14.5, "asymmetry": 0.07, "Vzz_axis": "at 90° to its shortest bond (to O)", "isotope": "17O", "quadrupole_coupling_size_MHz": 8.97, "highest_NQR_line_MHz": 2.69}, "O2": {"Vzz_1e21_V_per_m2": -19.0, "asymmetry": 0.54, "Vzz_axis": "at 90° to its shortest bond (to O)", "isotope": "17O", "quadrupole_coupling_size_MHz": 11.8, "highest_NQR_line_MHz": 3.37}, "F1": {"Vzz_1e21_V_per_m2": 15.8, "asymmetry": 0.12}, "F2": {"Vzz_1e21_V_per_m2": 10.4, "asymmetry": 0.76}, "F3": {"Vzz_1e21_V_per_m2": 13.6, "asymmetry": 0.07}}}, "structure": {"cell": {"a": 9.008, "b": 4.094, "c": 6.628, "beta": 117.82}, "sites": [["Sn", "2a", 0, 0, 0], ["O", "2b", 0, 0.5297, 0.5], ["O", "2b", 0, 0.8076, 0.5], ["F", "2a", 0, 0.4984, 0], ["F", "4c", 0.1397, -0.0063, 0.843], ["F", "4c", 0.1917, 0.9956, 0.2969]], "relaxed_in": "r²SCAN+rVV10", "starting_structure": "a calculated one from the Alexandria database"}, "ground_state": {"method": "r²SCAN+rVV10", "program": "dft", "energy_above_hull_meV_per_atom": 0, "magnetic_order": "ferromagnetic", "kind_of_order_is_decided_in_this_method": false}, "notes_on_the_results": {"notes": ["By Löwdin's projections, O1's p orbital along the axis of Vzz holds 1.48 electrons, and the two across it 1.20 each on average; O2's p orbital along the axis of Vzz holds 1.52 electrons, and the two across it 1.16 each on average. These counts move charge from anions to cations, so they compare only between sites with like neighbours, and to about 0.03 electron. In our tests such counts followed large changes of a gradient, but not always those of about 10%.", "The remaining notes are on the crystal's structure and ground state.", "The magnetic order is undecided, since the lowest states are too close to rank with confidence."]}, "run_times": {"this_property": ["r²SCAN+rVV10 single point with electric field gradients (8 atoms, 384 k-points, spin-polarised): 23 s on 16 vCPUs (AMD EPYC).", "r²SCAN+rVV10 single point (8 atoms, 384 k-points, spin-polarised): 26 s on 16 vCPUs (AMD EPYC).", "Together these used 13 vCPU-minutes."]}}